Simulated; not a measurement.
{"formula": "GeSe2", "space_group": "I-42d", "property": "a dopant's or impurity's charge states, levels and formation energy", "of": {"defect": "F on Se's site"}, "series": ["Guests on Se's site in GeSe2 (I-42d)", "F on Se's site in different crystals"], "results": {"r²SCAN+rVV10": {"method": {"name": "r²SCAN+rVV10 supercell at one k-point, searched from several starting structures in PBEsol, corrected for its size, and set against HSE06's band edges, with the energies of the states that are stable or nearly so from a larger supercell of 96 atoms", "program": "VASP 6.6.1 for the supercells and the alignment of the band edges, and our DFT code for the host's permittivities, gap in HSE06 and competing phases, with our own scripts for the search, the relaxations and the size correction", "known_error": "As it's run here, 16 levels of single donors were 0.12 eV from measured ones on average, or 39% of their mean depth. It gave no value for 4 more, which may be the harder ones. The tests of the method as it's run here weren't blind: the calculation, and our rules for which values count, were refined after results on those cases had been seen, though nothing was fitted to them. With earlier builds and no larger supercell, a blind test missed our pass mark on 20 donors, whose depths were 0.15 eV from measured ones on average (75% of the mean depth). Localised holes have come out as much as 0.8 eV too deep, which for Zn in Ga₂O₃ was 108% of the measured depth. Formation energies were checked only for 8 interstitial 3d metals in Si, and were 0.43 eV (16%) from measured ones on average, and mostly too low.", "formation_energies": "They are VASP's, all shifted by under 0.01 eV, which is our DFT code's difference from it on single points at a charge of −1, each with its own elements. That is because VASP's PAW files here are lighter."}, "values": {"host_band_gap_in_HSE06_eV": 2.38, "stable_charges": [1, 0, -1, -3], "transition_levels": [{"charges": "+1/0", "above_valence_band_eV": null, "below_conduction_band_eV": null}, {"charges": "0/-1", "rests_on": "the carrier's orbital in the distorted cell without it, which avoids self-interaction", "above_valence_band_eV": 1.21, "below_conduction_band_eV": 1.16, "kind": "hole localised at the defect"}, {"charges": "-1/-3", "above_valence_band_eV": 2.2, "below_conduction_band_eV": 0.17}], "formation_energy_with_fermi_level_at_valence_band_top_eV": {"+1": 0.26, "0": 1.15, "-1": 2.36, "-2": 4.68, "-3": 6.77}, "formation_energy_with_fermi_level_in_mid_gap_eV": 1.15, "growth_for_these_energies": {"favours_the_defect": "most", "chemical_potentials_from_elements_at_0_K_eV": {"F": -3.32, "Se": -0.42}, "in_equilibrium_with": ["solid GeSe from Alexandria", "solid Ge₃F₈ from the Materials Project"]}, "unpaired_electrons": {"+1": 0, "0": 1, "-1": 0, "-3": 0}}, "bader_charges": {"method": "Bader's partition of r²SCAN+rVV10's density in our DFT code, on VASP's structures and spins, in units of e. They are usually much smaller than formal charges.", "by_the_cell's_charge": {"+1": {"guest": -0.75, "atom_that_it_replaces": -0.5, "nearest_neighbours": [{"element": "Ge", "count": 2, "mean_charge": 1.22, "in_the_perfect_crystal": 1.01}]}, "−1": {"guest": -0.74, "atom_that_it_replaces": -0.5, "nearest_neighbours": [{"element": "Ge", "count": 1, "mean_charge": 1.37, "in_the_perfect_crystal": 1.01}]}, "−3": {"guest": -0.76, "atom_that_it_replaces": -0.5, "nearest_neighbours": [{"element": "Ge", "count": 1, "mean_charge": 1.34, "in_the_perfect_crystal": 1.01}]}}}, "second_code": {"method": "Our DFT code repeated the stable states in r²SCAN+rVV10 as single points on VASP's structures and spins, with its own PAW files and its own energies of the elements. It then searched each for a lower electronic state, with the spin free and the atoms held. The structures, the band edges, any change in a larger supercell and any hydrogen-like estimate are taken from the first calculation, so those aren't checked. For a localised carrier only the closed shell at its structure was repeated, since its energy is taken from that.", "levels_above_valence_band": {"(0/−1)": {"VASP_eV": 1.21, "dft_eV": 1.19, "difference_as_percent_of_the_gap": -0.8}, "(−1/−3)": {"VASP_eV": 2.2, "dft_eV": 2.21, "difference_as_percent_of_the_gap": 0.2}}, "formation_energy_from_the_elements_in_mid_gap": {"VASP_eV": -1.75, "dft_eV": -1.75, "difference_as_percent": 0.2}, "search_by_charge": {"+1": "It found no state more than 0.05 eV lower.", "−1": "It found no state more than 0.05 eV lower.", "−3": "It found no state more than 0.05 eV lower."}}}, "HSE06": {"method": {"name": "HSE06 supercell at one k-point, with the atoms relaxed from where r²SCAN+rVV10 left them after a search in PBEsol, and corrected for its size, with r²SCAN+rVV10's changes of energy in a larger supercell of 96 atoms", "program": "Our DFT code, after the semilocal runs in VASP 6.6.1, with our own scripts for the search, the relaxations and the size correction", "known_error": "As it's run here, 19 levels of single donors were 0.10 eV from measured ones on average, or 32% of their mean depth. It gave no value for 1 more, which may be the harder ones. The tests of the method as it's run here weren't blind: the calculation, and our rules for which values count, were refined after results on those cases had been seen, though nothing was fitted to them. With an earlier build of VASP, no larger supercell and the atoms held, a blind test missed our pass mark on 20 donors, whose depths were 0.13 eV from measured ones on average (59% of the mean depth). It usually binds a localised hole less deeply than the study in r²SCAN does."}, "values": {"host_band_gap_eV": 2.44, "stable_charges": [1, 0, -1, -3], "transition_levels": [{"charges": "+1/0", "above_valence_band_eV": 1.0, "below_conduction_band_eV": 1.44}, {"charges": "0/-1", "above_valence_band_eV": 1.23, "below_conduction_band_eV": 1.21}, {"charges": "-1/-3", "above_valence_band_eV": 2.36, "below_conduction_band_eV": 0.08}], "capture_of_a_carrier": {"charge_before": 0, "captures": "electron", "zero_phonon_line_eV": 1.21, "relaxation_energy_eV": 0.64, "mean_phonon_energy_meV": 25, "huang_rhys_factor": 25.3, "classical_barrier_to_nonradiative_capture_eV": 0.13, "emission_peak_if_radiative_eV": 0.58, "emission_width_at_300_K_eV": 0.44}}}, "DD-RSH-CAM": {"method": {"name": "DD-RSH-CAM supercell at one k-point, with the atoms relaxed from where r²SCAN+rVV10 left them after a search in PBEsol, and corrected for its size, with r²SCAN+rVV10's changes of energy in a larger supercell of 96 atoms", "program": "Our DFT code, after the semilocal runs in VASP 6.6.1, with our own scripts for the search, the relaxations and the size correction", "known_error": "As it's run here, 20 levels of single donors were 0.15 eV from measured ones on average, or 50% of their mean depth, and mostly too deep. The tests of the method as it's run here weren't blind: the calculation, and our rules for which values count, were refined after results on those cases had been seen, though nothing was fitted to them. With an earlier build of VASP, no larger supercell and the atoms held, a blind test missed our pass mark on 17 donors, whose depths were 0.19 eV from measured ones on average (79% of the mean depth). Localised holes have come out over 1 eV too deep, which for Li in MgO is over 150% of the measured depth."}, "values": {"host_band_gap_eV": 2.85, "stable_charges": [1, 0, -1, -3], "transition_levels": [{"charges": "+1/0", "above_valence_band_eV": 1.2, "below_conduction_band_eV": 1.66}, {"charges": "0/-1", "above_valence_band_eV": 1.47, "below_conduction_band_eV": 1.38}, {"charges": "-1/-3", "above_valence_band_eV": 2.63, "below_conduction_band_eV": 0.22}], "capture_of_a_carrier": {"charge_before": 0, "captures": "electron", "zero_phonon_line_eV": 1.38, "relaxation_energy_eV": 0.7, "mean_phonon_energy_meV": 25, "huang_rhys_factor": 28.2, "classical_barrier_to_nonradiative_capture_eV": 0.16, "emission_peak_if_radiative_eV": 0.67, "emission_width_at_300_K_eV": 0.47}}}}, "agreement": "The functionals r²SCAN+rVV10, HSE06 and DD-RSH-CAM agree that this defect can turn positive (a donor level) or negative (an acceptor level), and that it is stable at a charge of +1, 0, −1 and −3. A level counts here however deep it is, and needn't dope the crystal. Of the levels that can be compared, (−1/−3) differs most: r²SCAN+rVV10, HSE06 and DD-RSH-CAM put it 92%, 97% and 92% of the way up their gaps, and differ by 5% of the gap. Levels that aren't settled in r²SCAN+rVV10 are left out of this comparison, and may differ more. These results aren't independent: the hybrids start from r²SCAN+rVV10's structures and spins, or from each other's, and try no other charge, and r²SCAN+rVV10 takes HSE06's band edges.", "formation_energy_from_the_elements_in_mid_gap": {"about": "The guest comes from its element at 0 K, and any atom that it replaces returns to its own, so no compound limits their chemical potentials. The Fermi level is in the middle of HSE06's gap, and each method has its own lowest charge there. The elements have r²SCAN's structures and magnetic orders in each method, but for weak moments and moves worth under 0.05 eV, and any change that r²SCAN found in a larger supercell is added in each. Unless it's noted otherwise, the r²SCAN and rev-vdW-DF2 values are VASP's, shifted by our DFT code's difference from it on single points in r²SCAN. The HSE06 value comes from the same code and supercells as its levels, with no dispersion forces. The rev-vdW-DF2 value comes from single points in VASP on r²SCAN's structures and spins, at each charge within 0.5 eV of the lowest in r²SCAN. HSE06's and rev-vdW-DF2's formation energies haven't been checked against measurements.", "r²SCAN+rVV10": {"program": "VASP, shifted towards our DFT code", "charge": 0, "energy_eV": -1.75}, "HSE06": {"program": "our DFT code", "charge": 0, "energy_eV": -1.65, "by_charge_with_fermi_level_at_valence_band_top_eV": {"+1": -2.65, "0": -1.65, "−1": -0.41, "−3": 4.31}}, "rev-vdW-DF2": {"no_value": "In r²SCAN the state in mid-gap has a localised carrier that this functional isn't expected to hold, so it wasn't run."}, "agreement": {"on_the_sign": "they agree", "spread_eV": 0.1, "spread_as_percent_of_the_mean_size": 6}}, "explaining_quantities": {"about": "These are for the first supercell, and the charges that came out stable, except those whose energy is only an estimate. Each functional relaxes from the last one's structure, and stops once it's predicted to gain under 8 meV more (16 in r²SCAN, after its first step), so distances may be a few hundredths of an Å off its own minimum, or still the last one's. One k-point can split bonds that should be equal, by as much as 6% for a soft centre in a narrow gap, and so a splitting of that size doesn't show a real distortion. A guest's move off its site may be false too. Orbitals are Kohn–Sham ones at the supercell's one k-point, which misses the band edges, and count from that functional's own valence-band top with no correction for the cell's charge, so they aren't transition levels. The nearest atoms needn't all be bonded.", "host_band_edges_on_r²SCAN+rVV10's_structure_with_the_mean_potentials_aligned": {"r²SCAN+rVV10": {"valence_band_top_eV": 0.0, "conduction_band_bottom_eV": 1.8}, "HSE06": {"valence_band_top_eV": -0.28, "conduction_band_bottom_eV": 2.09}}, "host_static_permittivity_in_r²SCAN_principal_values": [9.4, 9.4, 10.5], "r²SCAN+rVV10": {"moments_and_shares": "within VASP's atomic spheres", "nearest_atoms_of_the_replaced_atom_Å": {"Ge": [2.37, 2.37]}, "by_charge": {"+1": {"nearest_atoms_Å": {"Ge": [2.01, 2.01]}, "guest_off_its_site_Å": 0.97, "largest_move_of_a_host_atom_Å": 0.44, "the_cell's_moment_μB": 0, "highest_filled_orbital": {"eV": -0.19, "percent_on_the_guest": 0}, "lowest_empty_orbital": {"eV": 1.68, "percent_on_the_guest": 4}}, "0": {"nearest_atoms_Å": {"Ge": [1.78, 2.74]}, "guest_off_its_site_Å": 0.9, "largest_move_of_a_host_atom_Å": 0.31, "percent_of_the_trapped_carrier_on_the_guest": 2}, "-1": {"nearest_atoms_Å": {"Ge": [1.77, 2.84]}, "guest_off_its_site_Å": 1.09, "largest_move_of_a_host_atom_Å": 0.5, "the_cell's_moment_μB": 0, "highest_filled_orbital": {"eV": 0.44, "percent_on_the_guest": 2}, "lowest_empty_orbital": {"eV": 2.1, "percent_on_the_guest": 0}}, "-3": {"nearest_atoms_Å": {"Ge": [1.78, 2.98]}, "guest_off_its_site_Å": 1.13, "largest_move_of_a_host_atom_Å": 0.86, "the_cell's_moment_μB": 0, "highest_filled_orbital": {"eV": 0.72, "percent_on_the_guest": 0}, "lowest_empty_orbital": {"eV": 2.05, "percent_on_the_guest": 0}}}}, "HSE06": {"moments_and_shares": "Hirshfeld's and Voronoi's, in our DFT code", "nearest_atoms_of_the_replaced_atom_Å": {"Ge": [2.36, 2.36]}, "by_charge": {"+1": {"nearest_atoms_Å": {"Ge": [2.0, 2.0]}, "guest_off_its_site_Å": 0.97, "largest_move_of_a_host_atom_Å": 0.42, "the_cell's_moment_μB": 0, "highest_filled_orbital": {"eV": -0.22, "percent_on_the_guest": 0}, "lowest_empty_orbital": {"eV": 2.29, "percent_on_the_guest": 8}}, "0": {"nearest_atoms_Å": {"Ge": [1.76, 2.77]}, "guest_off_its_site_Å": 0.87, "largest_move_of_a_host_atom_Å": 0.28, "the_cell's_moment_μB": 1, "moment_on_the_guest_μB": 0.03, "highest_filled_orbital": {"eV": 0.38, "percent_on_the_guest": 4}, "lowest_empty_orbital": {"eV": 1.69, "percent_on_the_guest": 4}}, "-1": {"nearest_atoms_Å": {"Ge": [1.75, 2.86]}, "guest_off_its_site_Å": 1.09, "largest_move_of_a_host_atom_Å": 0.49, "the_cell's_moment_μB": 0, "highest_filled_orbital": {"eV": 0.5, "percent_on_the_guest": 3}, "lowest_empty_orbital": {"eV": 2.77, "percent_on_the_guest": 0}}, "-3": {"nearest_atoms_Å": {"Ge": [1.76, 2.99]}, "guest_off_its_site_Å": 1.15, "largest_move_of_a_host_atom_Å": 0.9, "the_cell's_moment_μB": 0, "highest_filled_orbital": {"eV": 0.87, "percent_on_the_guest": 1}, "lowest_empty_orbital": {"eV": 2.72, "percent_on_the_guest": 0}}}}, "DD-RSH-CAM": {"moments_and_shares": "Hirshfeld's and Voronoi's, in our DFT code", "nearest_atoms_of_the_replaced_atom_Å": {"Ge": [2.36, 2.36]}, "by_charge": {"+1": {"nearest_atoms_Å": {"Ge": [1.98, 1.98]}, "guest_off_its_site_Å": 0.99, "largest_move_of_a_host_atom_Å": 0.42, "the_cell's_moment_μB": 0, "highest_filled_orbital": {"eV": -0.22, "percent_on_the_guest": 0}, "lowest_empty_orbital": {"eV": 2.72, "percent_on_the_guest": 8}}, "0": {"nearest_atoms_Å": {"Ge": [1.73, 2.79]}, "guest_off_its_site_Å": 0.9, "largest_move_of_a_host_atom_Å": 0.27, "the_cell's_moment_μB": 1, "moment_on_the_guest_μB": 0.03, "highest_filled_orbital": {"eV": 0.45, "percent_on_the_guest": 4}, "lowest_empty_orbital": {"eV": 2.14, "percent_on_the_guest": 4}}, "-1": {"nearest_atoms_Å": {"Ge": [1.72, 2.86]}, "guest_off_its_site_Å": 1.11, "largest_move_of_a_host_atom_Å": 0.47, "the_cell's_moment_μB": 0, "highest_filled_orbital": {"eV": 0.58, "percent_on_the_guest": 3}, "lowest_empty_orbital": {"eV": 3.18, "percent_on_the_guest": 1}}, "-3": {"nearest_atoms_Å": {"Ge": [1.73, 3.0]}, "guest_off_its_site_Å": 1.18, "largest_move_of_a_host_atom_Å": 0.94, "the_cell's_moment_μB": 0, "highest_filled_orbital": {"eV": 0.97, "percent_on_the_guest": 1}, "lowest_empty_orbital": {"eV": 3.15, "percent_on_the_guest": 0}}}}}, "structure": {"host": {"relaxed_in": "r²SCAN+rVV10", "relaxed_by": "our DFT code", "cell": {"a": 5.793, "c": 9.642}, "sites": [["Ge", "4a", 0, 0, 0], ["Se", "8d", 0.2477, 0.25, 0.125]], "starting_structure": "a calculated one from the Materials Project"}, "defect_in_r²SCAN+rVV10": {"supercell_vectors_Å": [[-11.586, 0.0, 0.0], [0.0, -11.586, 0.0], [-5.793, -5.793, 9.642]], "the_16_nearest_atoms_from_the_guest_by_charge_Å": {"+1": [["Ge", -0.65, 1.45, 1.23], ["Ge", -0.66, -1.44, -1.24], ["Se", -1.94, -0.01, 2.53], ["Se", -1.94, 0.03, -2.53], ["Se", -1.97, 2.84, -0.09], ["Se", -1.98, -2.84, 0.07], ["Se", 1.13, -2.66, -2.06], ["Se", 1.13, 2.67, 2.07], ["Se", 0.96, -2.86, 2.37], ["Se", 0.97, 2.88, -2.36], ["Ge", -0.49, -4.33, 1.21], ["Ge", 2.47, -1.33, -3.56], ["Ge", 2.46, 1.34, 3.56], ["Ge", -0.48, 4.35, -1.22], ["Se", 3.96, 0.07, -2.39], ["Se", 3.97, -0.07, 2.42]], "0": [["Ge", -1.0, -1.02, -1.06], ["Ge", -0.76, 2.23, 1.4], ["Se", -2.31, 0.64, -2.11], ["Se", 0.56, -2.34, -2.21], ["Se", -2.44, -2.29, 0.28], ["Se", 0.48, -2.2, 2.65], ["Se", -2.31, 0.77, 2.6], ["Ge", 1.93, -0.78, -3.36], ["Se", 3.3, 0.68, -2.09], ["Se", 3.42, -2.19, 0.28], ["Ge", -0.96, -3.69, 1.49], ["Se", 0.48, 3.62, -2.16], ["Se", 3.3, 0.77, 2.6], ["Se", -2.37, 3.62, 0.28], ["Se", 0.49, 0.66, -4.57], ["Se", 0.52, 3.76, 2.77]], "-1": [["Ge", -1.15, -0.83, -1.07], ["Ge", -0.88, 2.48, 1.07], ["Se", 0.31, -2.13, -2.38], ["Se", -2.43, 0.9, -2.04], ["Se", -2.63, -2.01, 0.31], ["Se", 0.24, -1.92, 2.73], ["Se", -2.5, 1.11, 2.44], ["Se", 3.21, -1.89, 0.33], ["Se", 3.07, 0.92, -2.09], ["Ge", 1.74, -0.53, -3.41], ["Ge", -1.14, -3.41, 1.51], ["Se", 3.08, 1.12, 2.61], ["Se", 0.26, 3.94, -2.11], ["Se", 0.3, 0.98, -4.55], ["Ge", 4.62, -0.43, -0.91], ["Se", 0.29, -4.73, 0.2]], "-3": [["Ge", -1.24, -0.42, -1.2], ["Ge", -1.17, 2.56, 0.96], ["Se", -0.03, -1.81, 2.56], ["Se", 0.01, -1.93, -2.53], ["Se", 2.75, -1.71, 0.31], ["Se", -2.83, -1.73, 0.0], ["Se", -2.16, 1.42, -2.16], ["Se", 2.66, 1.02, -2.29], ["Ge", -1.44, -3.2, 1.24], ["Se", 2.66, 1.27, 2.31], ["Se", -2.86, 1.21, 2.3], ["Ge", 1.37, -0.4, -3.67], ["Ge", 4.15, -0.49, -1.18], ["Se", -0.03, -4.62, -0.04], ["Se", -0.1, 4.0, -2.33], ["Ge", 1.41, 2.85, 3.69]]}}}, "notes": {"on all the methods": ["Charges from +1 to −3 were calculated, in a supercell of 48 atoms whose images lie 11.6 Å apart. There, at one mean-value k-point, away from Γ, VASP relaxed 78 defect structures with PBEsol, and then, with r²SCAN+rVV10, the best at each charge that the defect held. A relaxation stops, often at its first step in the second functional, once it is predicted to gain under 4 meV more in the first or 8 meV in the second (16 after its first step), and that gain is counted. One that runs out of steps may have up to 50 meV left. The size correction (after Kumagai and Oba) uses a static permittivity of 9.4 to 10.5 by axis. Of the structures in PBEsol, 52 began from random distortions, at charges of +1, 0, −1, −2 and −3, and one of these came to no usable end. Where PBEsol left other forms near the best there, the lowest few were relaxed in r²SCAN+rVV10 too. Last, eight in PBEsol began from the best structure of a nearby charge. That stage found no clearly lower state that is counted.", "That near the conduction-band bottom, and at so high a charge, (−1/−3) may not lie in the gap at all, given the error of the correction for the cell's size.", "Only the nearest neighbours are listed, so longer bonds may be left out.", "Every value leaves out spin–orbit coupling, which in r²SCAN+rVV10 narrows the host's gap by 0.06 eV (4%).", "The host was relaxed with its symmetry kept. On a coarser k-mesh that both codes took, VASP's gap with the supercell's PAW files differs from our DFT code's in HSE06 by +0.000 eV (+0.0%), and in DD-RSH-CAM by −0.019 eV (−0.7%).", "DD-RSH-CAM's share of exact exchange comes from the electronic permittivity in r²SCAN, and wasn't made self-consistent. Fitted to the screening in the random-phase approximation on r²SCAN's bands, its inverse range is 1.19 Å⁻¹.", "The search can still miss a lower structure. In 91 settled defects of a random sample, twelve further random starting structures at each charge that they held lowered the least energy at some Fermi level by over 0.1 eV in 11, in r²SCAN's first supercell. The median of those falls was 0.4 eV (17% of the gap), and the largest 1.9 eV. Counting unstable charges too, 27 of 424 states fell by over 0.1 eV. This record's values include no such further random structures.", "To scale any error here, 0.1 eV is 4.2% of this crystal's gap in HSE06. The tests and other runs of ours that the methods' notes cite mostly used earlier builds of the programs."], "on r²SCAN+rVV10": ["Aligned by the mean electrostatic potential, HSE06's valence-band top lies 0.28 eV below r²SCAN+rVV10's, and its conduction-band bottom 0.29 eV above r²SCAN+rVV10's, whose gap is 1.80 eV with the supercell's settings. Unless it is said below, a deep level stays put while those edges move, so its depth changes by that edge's shift.", "With r²SCAN+rVV10, VASP also relaxed the states that are stable or nearly so in a larger supercell, of 96 atoms whose images lie 15.1 Å apart, and corrected them likewise. That changed their energies by −0.01 eV at +1, −0.02 eV at 0, −0.04 eV at 0 with the hole trapped, −0.01 eV at −1, −0.01 eV at −2 and +0.12 eV at −3. The results include those changes, while the structures and the relaxation that follows a capture are the first cell's. Any other charge takes the change of the nearest one that was repeated without a trapped carrier. Counting from the valence-band top, the first cell alone gave (+1/0) unsettled at 0.92 eV; (0/−1) at 1.18 eV; (−1/−3) at 2.14 eV.", "The level (+1/0) isn't settled, since if the localised hole comes out too deep, it comes out too near the valence band. The crossing (+1/−1) doesn't depend on that, and lies 1.05 eV above the valence-band top. At the level (0/−1) the hole is localised on and around one Ge (one with 3 Se neighbours). Its energy is taken from the orbital that it empties, in the distorted cell with that orbital filled, since r²SCAN would spread it out, and moves with the valence-band top from r²SCAN to HSE06. The level (−1/−3) takes more than one electron at once (negative U), and there the charge −2 lies 0.12 eV higher.", "At a charge of +1, it has 2 Ge at 2.01 Å, where Se had 2 Ge at 2.37 Å, and lies 1.0 Å off the site. At a charge of −1, it has 1 Ge at 1.77 Å, where Se had 2 Ge at 2.37 Å (of which 1 Ge is now 2.84 Å away), and lies 1.1 Å off the site. At a charge of −3, it has 1 Ge at 1.78 Å, where Se had 2 Ge at 2.37 Å (of which 1 Ge is now 2.98 Å away), and lies 1.1 Å off the site, and one Se atom has moved 0.9 Å towards the defect's site. At a charge of 0 the defect has the localised hole. 34% of its orbital is on one Ge, with 43% in all on three Se nearby. The Ge's 3 bonds to Se, of 2.49 to 2.53 Å, shorten by 0.09 Å. The Ge moves 0.36 Å relative to those neighbours.", "The following capture's numbers are only for information, and aren't settled, since the carrier is loosely trapped, and in an earlier test in GaN such a one's emission came out 0.8 eV too low, or 23% of its gap. At a charge of 0 the defect can capture an electron from the conduction-band bottom, which frees 1.16 eV. The atoms then move, by 6.1 amu^½ Å in mass-weighted distance, and give 0.50 eV to phonons, so the emission peaks at 0.67 eV. Of that relaxation, 0.07 eV is the correction for the cell's size, mostly for the ions' polarisation beyond it. The motion and its forces are only those within the cell. By the forces that set off that motion, the phonons' mean energy is 24 meV, and so the Huang–Rhys factor is 21. That makes the band 0.26 eV wide at half its height in the cold, and 0.39 eV at 300 K. The two states' parabolas cross 0.22 eV up, which is the classical barrier to capture without light. Any error in HSE06's gap passes into these energies.", "These numbers aren't settled, and are only for information. Counted from the valence-band top, the runs put the level (+1/0) at 0.89 eV.", "F₂ is taken as no richer than at 1000 K and 1 bar, and all else is at 0 K. With the Fermi level less than 0.12 eV below the conduction-band bottom its energy is below zero, so it would form until it had pushed the Fermi level back.", "The size correction reaches 1.5 eV in the first supercell, so the energy at a charge of −3 is less sure. The level (−1/−3) lies inside r²SCAN's own conduction band, and would leave the gap if it moved with that edge to HSE06's. In GaN, two holes that spread as far over their neighbours as this one still came out about 0.2 eV too deep, or 6% of its gap, in the larger supercell. The charge 0 is stable by only 0.16 eV, which is within this method's error, so it may not be stable at all.", "The chemical potentials rest on energies at 0 K in r²SCAN+rVV10, by our DFT code, of the elements, the host and any competing phases, each relaxed within its symmetry and searched for lower magnetic states in small cells. Those phases were picked from lists of known and predicted crystals by earlier calculations and learned potentials' estimates, so one may have been missed. Unmeasured cells that seem to be only the host with a little of the guest weren't counted."], "on HSE06": ["Our DFT code then relaxed the perfect cell and six of the defect's structures in HSE06, on the same lattice but without dispersion forces. The perfect cell's atoms moved by up to 0.03 Å, which gained 0.05 eV, and the defect's structures were given the same moves beforehand. The valence-band top and the gap of 2.44 eV are HSE06's by our DFT code for the crystal's own cell, whose atoms were relaxed likewise, but on a k-mesh and with its symmetry kept. That widened the gap by 0.07 eV.", "At each structure's end our DFT code searched for a lower electronic state, with the net spin free. The atoms were held in that search, so it can miss a state that is lower only once they have moved. For the states that count it found none more than 0.03 eV lower.", "With r²SCAN+rVV10, VASP also relaxed the states that are stable or nearly so in a larger supercell, of 96 atoms whose images lie 15.1 Å apart, and corrected them likewise. That changed their energies by −0.01 eV at +1, −0.04 eV at 0, −0.01 eV at −1, −0.01 eV at −2 and +0.12 eV at −3. HSE06 wasn't run in that cell, and its energies at those charges are given the same changes. Any other charge takes the change of the nearest one that was repeated without a trapped carrier. Where its own hole is spread and not trapped, that state takes the change of the one without it.", "As the Fermi level rises through the gap, the defect's charge goes from +1 to 0, then −1, then −3. (+1/0) lies 1.00 eV above the valence-band top and 1.44 eV below the conduction-band bottom. (0/−1) lies 1.23 eV above the valence-band top and 1.21 eV below the conduction-band bottom. (−1/−3) lies 2.36 eV above the valence-band top and 0.08 eV below the conduction-band bottom. It takes more than one electron at once (negative U), and there the charge −2 lies 0.17 eV higher.", "Counting from the valence-band top, the study from r²SCAN+rVV10's energies, in HSE06's gap of 2.38 eV on r²SCAN's structure, has (+1/0) unsettled at 0.89 eV; (0/−1) at 1.21 eV; (−1/−3) at 2.20 eV. That study's energy at a charge of 0 isn't plain r²SCAN's, whose self-interaction tends to spread a carrier. The trapped hole's energy is taken from its orbital, as calculated in the same structure without that carrier.", "At a charge of +1, it has 2 Ge at 2.00 Å, where Se had 2 Ge at 2.35 Å, and lies 1.0 Å off the site. At a charge of 0, with one unpaired electron and 58% of the atoms' spin on one Ge and one Se, it has 1 Ge at 1.76 Å, where Se had 2 Ge at 2.35 Å (of which 1 Ge is now 2.77 Å away), and lies 0.9 Å off the site. At a charge of −1, it has 1 Ge at 1.75 Å, where Se had 2 Ge at 2.35 Å (of which 1 Ge is now 2.86 Å away), and lies 1.1 Å off the site. At a charge of −3, it has 1 Ge at 1.76 Å, where Se had 2 Ge at 2.35 Å (of which 1 Ge is now 2.99 Å away), and lies 1.1 Å off the site, and one Se atom has moved 0.9 Å towards the defect's site.", "The defect's own relaxation in HSE06 gained 0.02 eV at +1, 0.03 eV at 0, 0.02 eV at −1, 0.02 eV at −2 and 0.04 eV at −3. With self-interaction taken out, the study in r²SCAN traps a hole 1.21 eV from the valence-band top, at a charge of 0. Methods can differ by half an eV or more on such a carrier, even on one structure.", "At a charge of 0 the defect can capture an electron from the conduction-band bottom, which frees 1.21 eV. The atoms then move, by 6.1 amu^½ Å in mass-weighted distance, and give 0.64 eV to phonons, so the emission peaks at 0.58 eV. Of that relaxation, 0.07 eV is the correction for the cell's size, mostly for the ions' polarisation beyond it. The motion and its forces are only those within the cell. By the forces that set off that motion, the phonons' mean energy is 25 meV, and so the Huang–Rhys factor is 25. That makes the band 0.30 eV wide at half its height in the cold, and 0.44 eV at 300 K. The two states' parabolas cross 0.13 eV up, which is the classical barrier to capture without light. Any error in HSE06's gap passes into these energies. Stiff modes rule the phonons' mean energy, so the Huang–Rhys factor is a lower bound. This hybrid's light, as it's calculated here, wasn't checked against measurement.", "The charge 0 is stable by only 0.11 eV, which is within this method's error, so it may not be stable at all. HSE06 often makes so wide a gap too narrow, by a few tenths of an eV or, in the widest, by over 2 eV, so levels may lie further from one edge or both than is given, and one just inside the true gap may be missed."], "on DD-RSH-CAM": ["Our DFT code then relaxed the perfect cell and six of the defect's structures in DD-RSH-CAM, on the same lattice but without dispersion forces. The perfect cell's atoms moved by up to 0.02 Å, which gained 0.07 eV, and the defect's structures were given the same moves beforehand. The valence-band top and the gap of 2.85 eV are DD-RSH-CAM's by our DFT code for the crystal's own cell, whose atoms were relaxed likewise, but on a k-mesh and with its symmetry kept. That widened the gap by 0.09 eV. DD-RSH-CAM's share of exact exchange falls from 100% at short range to 14% at long range, which is the inverse of the crystal's electronic permittivity, and is half way between at 0.4 Å.", "At each structure's end our DFT code searched for a lower electronic state, with the net spin free. The atoms were held in that search, so it can miss a state that is lower only once they have moved. For the states that count it found none more than 0.03 eV lower.", "With r²SCAN+rVV10, VASP also relaxed the states that are stable or nearly so in a larger supercell, of 96 atoms whose images lie 15.1 Å apart, and corrected them likewise. That changed their energies by −0.01 eV at +1, −0.04 eV at 0, −0.01 eV at −1, −0.01 eV at −2 and +0.12 eV at −3. DD-RSH-CAM wasn't run in that cell, and its energies at those charges are given the same changes. Any other charge takes the change of the nearest one that was repeated without a trapped carrier. Where its own hole is spread and not trapped, that state takes the change of the one without it.", "As the Fermi level rises through the gap, the defect's charge goes from +1 to 0, then −1, then −3. (+1/0) lies 1.20 eV above the valence-band top and 1.66 eV below the conduction-band bottom. (0/−1) lies 1.47 eV above the valence-band top and 1.38 eV below the conduction-band bottom. (−1/−3) lies 2.63 eV above the valence-band top and 0.22 eV below the conduction-band bottom. It takes more than one electron at once (negative U), and there the charge −2 lies 0.18 eV higher.", "Counting from the valence-band top, the study from r²SCAN+rVV10's energies, in HSE06's gap of 2.4 eV, has (+1/0) unsettled at 0.89 eV; (0/−1) at 1.21 eV; (−1/−3) at 2.20 eV. That puts (0/−1) 1.16 eV and (−1/−3) 0.17 eV below HSE06's conduction-band bottom. That study's energy at a charge of 0 isn't plain r²SCAN's, whose self-interaction tends to spread a carrier. The trapped hole's energy is taken from its orbital, as calculated in the same structure without that carrier.", "At a charge of +1, it has 2 Ge at 1.98 Å, where Se had 2 Ge at 2.36 Å, and lies 1.0 Å off the site. At a charge of 0, with one unpaired electron and 59% of the atoms' spin on one Ge and one Se, it has 1 Ge at 1.73 Å, where Se had 2 Ge at 2.36 Å (of which 1 Ge is now 2.79 Å away), and lies 0.9 Å off the site. At a charge of −1, it has 1 Ge at 1.72 Å, where Se had 2 Ge at 2.36 Å (of which 1 Ge is now 2.86 Å away), and lies 1.1 Å off the site. At a charge of −3, it has 1 Ge at 1.73 Å, where Se had 2 Ge at 2.36 Å (of which 1 Ge is now 3.00 Å away), and lies 1.2 Å off the site, and one Se atom has moved 0.9 Å towards the defect's site.", "The defect's own relaxation in DD-RSH-CAM gained 0.03 eV at +1, 0.05 eV at 0, 0.05 eV at −1, 0.04 eV at −2 and 0.06 eV at −3. With self-interaction taken out, the study in r²SCAN traps a hole 1.21 eV from the valence-band top, at a charge of 0. Methods can differ by half an eV or more on such a carrier, even on one structure.", "At a charge of 0 the defect can capture an electron from the conduction-band bottom, which frees 1.38 eV. The atoms then move, by 6.1 amu^½ Å in mass-weighted distance, and give 0.70 eV to phonons, so the emission peaks at 0.67 eV. Of that relaxation, 0.07 eV is the correction for the cell's size, mostly for the ions' polarisation beyond it. The motion and its forces are only those within the cell. By the forces that set off that motion, the phonons' mean energy is 25 meV, and so the Huang–Rhys factor is 28. That makes the band 0.31 eV wide at half its height in the cold, and 0.47 eV at 300 K. The two states' parabolas cross 0.16 eV up, which is the classical barrier to capture without light. Any error in DD-RSH-CAM's gap passes into these energies. Stiff modes rule the phonons' mean energy, so the Huang–Rhys factor is a lower bound. This hybrid's light, as it's calculated here, wasn't checked against measurement."]}, "run_times": ["HSE06 single point, with a search for lower states, in our DFT code, 2 runs (48 atoms): 247 to 1,280 s each on 8 vCPUs (AMD EPYC, Intel Xeon).", "HSE06 relaxation, with a search for lower states, in our DFT code, 7 runs (48 atoms): 258 to 2,599 s each on 8 vCPUs (AMD EPYC, Intel Xeon).", "HSE06 band edges of the host in our DFT code, 2 runs (6 atoms): 30 to 36 s each on 16 vCPUs (AMD EPYC).", "HSE06 relaxation of the host's own cell in our DFT code (6 atoms): 11 s on 8 vCPUs (AMD EPYC).", "DD-RSH-CAM single point, with a search for lower states, in our DFT code, 2 runs (48 atoms): 272 to 619 s each on 8 vCPUs (AMD EPYC).", "DD-RSH-CAM relaxation, with a search for lower states, in our DFT code, 7 runs (48 atoms): 539 to 5,359 s each on 8 vCPUs (AMD EPYC, Intel Xeon).", "DD-RSH-CAM band edges of the host in our DFT code, 2 runs (6 atoms): 42 to 52 s each on 16 vCPUs (AMD EPYC, Intel Xeon).", "DD-RSH-CAM relaxation of the host's own cell in our DFT code (6 atoms): 17 s on 8 vCPUs (AMD EPYC).", "HSE06 single point of a reference in our DFT code, 2 runs (2 to 3 atoms): 5 to 26 s each on 8 vCPUs (AMD EPYC).", "r²SCAN+rVV10 single point, with a search for lower states, in our DFT code, 5 runs (48 atoms): 81 to 146 s each on 8 vCPUs (AMD EPYC, Intel Xeon).", "r²SCAN+rVV10 single point of a reference in our DFT code, 2 runs (2 to 3 atoms): 4 to 11 s each on 8 vCPUs (AMD EPYC, Intel Xeon)."]}